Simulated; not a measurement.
{"material": "amorphous SiO₂/largely crystalline HfO₂ with an oxide layer of 75% Yb and 25% Mg", "family": "dipole layers between amorphous silica and largely crystalline hafnia", "design": {"dopant": "Mg", "codopant": "Yb", "share": 75}, "added_cations_1e14_per_cm2": {"Mg": 1.81, "Yb": 5.44}, "method": "Learned potentials made this structure. NEP89 quenched the two films, and PET-MAD relaxed them, and then, with every mass set to 25 u, melted the middle of the stack at 5000 K, held it at 3200 K for 4.5 ps, cooled it to 1400 K in 9 ps and then to 100 K, and relaxed it. r²SCAN in VASP at 420 eV (PAW, Γ point, dipole correction) then relaxed it for up to 12 steps, towards 0.12 eV/Å. Atoms tagged 0 stayed where the potentials put them, and those tagged 2 moved as one body. A threshold shift is the vacuum step of a blank, which is the same stack with a layer of HfO₂, less this stack's. The learned potential is poor for open 4f shells, so it melted Lu in place of Yb, and only the DFT relaxation tells the two apart. There Yb is trivalent, with its 4f electrons held in the core, so their levels are left out of the gap. Our DFT code has no PAW file of Eu, Gd or Yb with 4f in the core, so VASP calculated these cells. The undoped ones are our DFT code's.", "check_against_measurements": "This method missed its check: for six elements, differences between mean shifts were 0.32 V off, where 0.25 was allowed and predicting no change gives 0.44. That supports a large change's direction, and not its size. The other quantities are unchecked. No measured shift was compared for Yb.", "limits": "There is no silicon channel, gate metal or fixed charge, and the layer was put at the interface by hand. The potentials have no explicit long-range electrostatics. PET-MAD's energies favour large dipoles more than r²SCAN's do, so it probably exaggerates differences between layers. The slab's free faces can set its gap. The melt's height is fixed by an assumed volume for each oxide, which the added thickness mostly repeats.", "note": "This is one small glass. Its step scatters from glass to glass by 0.6 to 1.2 V, depending on the layer, so only the mean of many is a prediction. A state's shares are of its weight inside VASP's PAW spheres, and another division would give other shares.", "zero_of_the_shifts": "The blank only adds HfO₂ to HfO₂, which should shift nothing, yet its vacuum step lies 0.26 ± 0.05 V from that of the stack with no layer, for an unknown cause. So the zero of these shifts is unsure by about that much, and those from the blank were mostly more negative than the measured ones.", "threshold_shift_of_all_cells_V": {"mean": -0.277, "standard_error": 0.067, "cells": 126, "mean_from_the_stack_with_no_layer": -0.003}, "r2SCAN": {"vacuum_step_hafnia_less_silica_eV": -2.146, "slab_gap_eV": 3.645, "highest_filled_state_shares": {"O": 0.94, "Si": 0.01, "Hf": 0.0, "Yb": 0.05, "Mg": 0.0}, "lowest_empty_state_shares": {"O": 0.13, "Si": 0.0, "Hf": 0.87, "Yb": 0.0, "Mg": 0.0}, "threshold_shift_V": 0.781, "largest_force_left_eV_per_angstrom": 0.322, "dopants": {"Mg": {"effective_coordination_number": 4.8, "oxygen_bond_angstrom": 2.061, "share_of_its_oxygens_on_Si": 0.8, "share_of_its_oxygens_on_Hf": 0.3}, "Yb": {"effective_coordination_number": 4.81, "oxygen_bond_angstrom": 2.15, "share_of_its_oxygens_on_Si": 0.65, "share_of_its_oxygens_on_Hf": 0.43}}, "Si_O_Si_bridges": 40, "oxygens_on_one_Si": 16, "O_O_bonds": 0}, "structure_from_the_learned_potentials": {"cell_angstrom": [10.5, 10.5, 29.0], "elements": "O O O O O Si Si O Si Si Si Si O O O O O O Si O O O Si O Si Si O Si Si O O O O O O Si O O O O Si O O O O Si Si Si O O O Si Si Si O O O O O O O Si O O O Si O O Si Si O O Hf O O O Hf Hf O O O O Hf O O Hf O O Hf O Hf O O O Hf O O O O O Hf Hf O O O O O O O Hf O O O O O O O Hf Hf Hf Hf O O O O O Hf O O Hf Hf O O Hf Hf O O Hf Hf O Hf Hf O O O Yb O O Mg Yb Yb O O O Yb Yb Mg Yb O O O O O", "tags": "0001110111010010110000111011001110100011000101001010110000100111100011111221121121211121112222111222211222222112111211222111222222121121121112211111111111111111111", "positions_angstrom": [[0.65, 7.372, 8.916], [7.923, 1.244, 9.144], [8.606, 9.774, 6.131], [1.693, 1.96, 14.392], [7.055, 1.568, 13.104], [7.606, 6.928, 10.338], [7.054, 9.508, 6.574], [6.397, 7.772, 11.036], [8.162, 2.835, 9.536], [2.122, 4.307, 12.617], [3.577, 5.791, 7.506], [1.381, 8.43, 14.789], [9.646, 9.429, 8.439], [1.666, 3.479, 5.579], [8.96, 7.825, 10.424], [0.365, 2.667, 7.677], [8.845, 3.331, 12.762], [4.707, 6.144, 14.382], [6.63, 6.561, 7.309], [2.725, 1.775, 7.201], [2.504, 6.864, 6.907], [7.392, 6.573, 8.754], [3.312, 2.377, 14.415], [2.9, 10.06, 11.22], [7.184, 2.985, 12.369], [6.426, 0.661, 8.882], [5.579, 0.358, 10.176], [9.931, 3.942, 11.698], [10.016, 9.482, 6.871], [9.395, 3.806, 5.807], [9.55, 3.374, 10.234], [7.703, 5.65, 11.277], [3.974, 8.13, 12.885], [0.58, 0.2, 6.688], [3.379, 3.441, 13.158], [1.262, 1.297, 7.691], [8.175, 3.65, 8.12], [7.003, 2.709, 5.88], [7.063, 3.035, 10.738], [4.821, 5.266, 10.741], [0.353, 3.848, 6.531], [1.536, 0.612, 9.119], [5.041, 6.431, 7.598], [0.86, 0.881, 11.967], [3.737, 4.37, 6.761], [4.286, 7.719, 14.41], [5.783, 1.675, 6.19], [3.136, 2.977, 6.196], [6.348, 4.075, 13.205], [4.432, 2.27, 5.462], [3.408, 3.272, 15.832], [7.929, 3.869, 6.533], [3.461, 5.972, 10.37], [1.509, 0.086, 10.687], [6.676, 9.743, 8.147], [6.801, 7.912, 6.404], [5.627, 1.62, 7.824], [6.175, 0.134, 5.748], [1.373, 4.925, 14.007], [0.434, 5.36, 7.148], [0.163, 8.031, 6.454], [10.161, 8.443, 9.606], [0.616, 9.178, 10.706], [0.975, 7.454, 13.462], [2.88, 7.954, 15.346], [0.928, 6.899, 7.36], [2.892, 5.455, 8.938], [7.207, 5.324, 6.422], [0.838, 0.73, 13.605], [0.139, 6.017, 13.557], [0.974, 3.414, 11.929], [3.414, 7.585, 10.365], [10.29, 2.614, 18.194], [1.589, 0.224, 21.525], [10.333, 8.33, 23.535], [1.602, 3.932, 17.713], [6.759, 7.747, 17.901], [3.336, 1.641, 22.008], [8.735, 1.257, 17.955], [10.337, 9.36, 19.434], [6.838, 0.271, 23.479], [10.38, 1.351, 19.904], [10.334, 6.89, 22.011], [5.47, 8.59, 15.028], [10.404, 4.081, 19.627], [8.803, 5.346, 19.45], [5.085, 8.004, 21.721], [5.071, 8.978, 17.712], [1.582, 0.028, 19.39], [6.861, 6.308, 16.525], [5.086, 9.477, 23.11], [8.596, 5.476, 21.525], [3.335, 0.272, 23.481], [8.582, 8.002, 21.723], [3.277, 2.652, 18.157], [3.379, 9.334, 19.683], [6.975, 3.497, 15.986], [6.832, 8.33, 23.538], [5.085, 2.755, 21.718], [6.837, 5.52, 23.48], [5.086, 4.227, 23.108], [1.548, 5.291, 19.362], [6.767, 9.264, 19.606], [10.338, 5.521, 23.485], [3.336, 5.522, 23.483], [3.336, 8.332, 23.535], [8.597, 0.224, 21.525], [1.588, 5.474, 21.526], [10.338, 0.27, 23.483], [10.451, 7.995, 17.853], [9.924, 3.217, 16.213], [8.586, 2.753, 21.723], [3.335, 6.649, 19.876], [1.744, 9.212, 17.807], [1.614, 6.678, 17.907], [1.585, 8.002, 21.724], [3.25, 4.09, 19.626], [3.253, 7.93, 18.191], [3.334, 6.892, 22.01], [6.833, 6.891, 22.011], [1.586, 9.477, 23.11], [9.26, 6.265, 17.738], [4.852, 1.191, 17.722], [8.198, 3.786, 18.353], [5.09, 0.228, 21.525], [10.338, 3.08, 23.532], [8.586, 9.476, 23.11], [6.834, 3.081, 23.534], [1.588, 2.753, 21.721], [1.588, 4.226, 23.11], [8.543, 10.347, 19.382], [3.338, 3.08, 23.534], [4.577, 6.321, 17.703], [4.892, 5.278, 19.392], [6.835, 1.643, 22.009], [10.399, 6.657, 19.912], [9.9, 0.722, 14.23], [8.589, 4.226, 23.109], [5.1, 10.442, 19.416], [6.746, 1.379, 19.715], [6.856, 2.263, 17.693], [10.337, 1.639, 22.008], [5.087, 5.477, 21.524], [3.346, 1.405, 19.832], [1.559, 1.456, 17.915], [5.294, 4.889, 15.988], [9.513, 5.951, 14.636], [4.24, 1.123, 14.431], [2.21, 8.164, 11.852], [5.216, 10.469, 15.826], [8.552, 4.99, 16.181], [5.253, 3.737, 18.088], [8.453, 8.8, 17.803], [2.459, 5.575, 11.669], [4.824, 9.173, 11.044], [8.285, 1.859, 14.744], [1.278, 3.695, 15.698], [5.886, 5.906, 12.336], [10.196, 5.536, 12.078], [1.617, 9.833, 14.01], [6.823, 6.352, 19.556], [0.238, 8.29, 15.878], [7.005, 0.892, 16.171]]}, "structure_after_r2SCAN": {"cell_angstrom": [10.5, 10.5, 29.0], "elements": "O O O O O Si Si O Si Si Si Si O O O O O O Si O O O Si O Si Si O Si Si O O O O O O Si O O O O Si O O O O Si Si Si O O O Si Si Si O O O O O O O Si O O O Si O O Si Si O O Hf O O O Hf Hf O O O O Hf O O Hf O O Hf O Hf O O O Hf O O O O O Hf Hf O O O O O O O Hf O O O O O O O Hf Hf Hf Hf O O O O O Hf O O Hf Hf O O Hf Hf O O Hf Hf O Hf Hf O O O Yb O O Mg Yb Yb O O O Yb Yb Mg Yb O O O O O", "tags": "0001110111010010110000111011001110100011000101001010110000100111100011111221121121211121112222111222211222222112111211222111222222121121121112211111111111111111111", "positions_angstrom": [[0.65, 7.372, 8.916], [7.923, 1.244, 9.144], [8.606, 9.774, 6.131], [1.676, 1.894, 14.162], [7.259, 1.611, 13.133], [7.666, 6.94, 10.313], [7.054, 9.508, 6.574], [6.444, 7.754, 11.038], [8.186, 2.824, 9.523], [2.231, 4.3, 12.44], [3.577, 5.791, 7.506], [1.425, 8.366, 14.589], [9.646, 9.429, 8.439], [1.666, 3.479, 5.579], [8.979, 7.873, 10.434], [0.365, 2.667, 7.677], [9.073, 3.397, 12.678], [4.572, 5.983, 14.119], [6.63, 6.561, 7.309], [2.725, 1.775, 7.201], [2.504, 6.864, 6.907], [7.392, 6.573, 8.754], [3.299, 2.256, 14.133], [2.956, 10.041, 11.166], [7.423, 3.032, 12.432], [6.426, 0.661, 8.882], [5.622, 0.42, 10.213], [10.102, 3.914, 11.504], [10.016, 9.482, 6.871], [9.395, 3.806, 5.807], [9.639, 3.286, 10.112], [7.799, 5.655, 11.242], [4.121, 8.265, 12.931], [0.58, 0.2, 6.688], [3.466, 3.398, 12.972], [1.262, 1.297, 7.691], [8.175, 3.65, 8.12], [7.003, 2.709, 5.88], [7.18, 3.068, 10.808], [4.948, 5.22, 10.611], [0.353, 3.848, 6.531], [1.536, 0.612, 9.119], [5.041, 6.431, 7.598], [0.852, 0.867, 11.859], [3.737, 4.37, 6.761], [4.329, 7.556, 14.351], [5.783, 1.675, 6.19], [3.136, 2.977, 6.196], [6.576, 4.159, 13.308], [4.432, 2.27, 5.462], [3.411, 3.11, 15.556], [7.929, 3.869, 6.533], [3.592, 5.968, 10.3], [1.558, 0.057, 10.637], [6.676, 9.743, 8.147], [6.801, 7.912, 6.404], [5.627, 1.62, 7.824], [6.175, 0.134, 5.748], [1.388, 4.859, 13.801], [0.434, 5.36, 7.148], [0.163, 8.031, 6.454], [10.185, 8.454, 9.601], [0.692, 9.137, 10.686], [1.144, 7.396, 13.242], [2.92, 7.904, 15.257], [0.928, 6.899, 7.36], [2.892, 5.455, 8.938], [7.207, 5.324, 6.422], [0.857, 0.604, 13.461], [0.223, 6.008, 13.269], [1.157, 3.397, 11.662], [3.6, 7.581, 10.338], [10.136, 2.532, 17.837], [1.438, 0.106, 21.023], [10.182, 8.211, 23.033], [1.43, 3.814, 17.299], [6.434, 7.63, 17.143], [3.185, 1.522, 21.506], [8.642, 1.102, 17.46], [10.132, 9.26, 18.956], [6.686, 0.152, 22.978], [10.251, 1.257, 19.44], [10.183, 6.771, 21.51], [5.614, 8.204, 15.14], [10.264, 4.011, 19.218], [8.626, 5.256, 18.923], [4.934, 7.885, 21.219], [4.75, 8.978, 17.33], [1.396, -0.074, 18.921], [6.798, 5.967, 16.09], [4.934, 9.358, 22.608], [8.445, 5.357, 21.024], [3.184, 0.153, 22.979], [8.431, 7.883, 21.222], [3.133, 2.564, 17.746], [3.163, 9.239, 19.287], [7.021, 3.135, 15.685], [6.68, 8.211, 23.036], [4.934, 2.637, 21.216], [6.686, 5.402, 22.978], [4.935, 4.108, 22.607], [1.398, 5.18, 18.892], [6.557, 9.141, 19.031], [10.187, 5.402, 22.983], [3.185, 5.403, 22.981], [3.185, 8.213, 23.034], [8.446, 0.105, 21.024], [1.437, 5.355, 21.024], [10.187, 0.151, 22.981], [10.272, 7.816, 17.444], [9.822, 3.022, 15.807], [8.435, 2.634, 21.221], [3.19, 6.542, 19.409], [1.545, 9.1, 17.402], [1.489, 6.556, 17.453], [1.434, 7.884, 21.223], [3.134, 4.033, 19.127], [3.057, 7.845, 17.773], [3.183, 6.773, 21.508], [6.682, 6.772, 21.51], [1.435, 9.358, 22.609], [9.314, 5.952, 17.188], [4.656, 1.125, 17.312], [8.086, 3.567, 18.039], [4.939, 0.11, 21.023], [10.186, 2.961, 23.03], [8.435, 9.357, 22.608], [6.683, 2.962, 23.032], [1.437, 2.634, 21.219], [1.437, 4.107, 22.608], [8.326, 10.14, 18.865], [3.187, 2.962, 23.033], [4.544, 6.37, 17.274], [4.792, 5.238, 18.895], [6.684, 1.524, 21.508], [10.223, 6.584, 19.415], [9.952, 0.436, 14.112], [8.438, 4.107, 22.608], [4.884, 10.311, 18.967], [6.613, 1.223, 19.297], [6.69, 2.112, 17.4], [10.186, 1.521, 21.507], [4.936, 5.358, 21.022], [3.189, 1.304, 19.386], [1.433, 1.365, 17.474], [5.363, 4.488, 15.435], [9.51, 5.997, 14.246], [4.224, 1.006, 14.044], [2.327, 8.159, 11.741], [5.0, 10.291, 15.534], [8.522, 4.806, 15.595], [5.187, 3.665, 17.653], [8.275, 8.493, 17.336], [2.633, 5.626, 11.626], [4.912, 9.218, 11.038], [8.357, 1.438, 14.866], [1.167, 3.536, 15.352], [5.968, 5.882, 12.219], [10.394, 5.529, 11.761], [1.753, 9.777, 13.866], [6.688, 6.228, 19.03], [0.162, 8.19, 15.509], [6.792, 0.523, 16.022]]}, "run_times": ["melt and quench of 2 cells with the learned potential PET-MAD, 64 runs (163 atoms): 2,110 to 5,695 s each on 4 vCPUs (AMD EPYC, Intel Xeon).", "r²SCAN relaxation in VASP, 128 runs (163 atoms): 940 to 15,876 s each on 16 vCPUs (AMD EPYC, Intel Xeon).", "HSE06 single point in VASP, 4 runs (163 atoms): 1,570 to 2,206 s each on 16 vCPUs (AMD EPYC)."]}